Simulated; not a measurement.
{"formula": "Na3LiRuO5", "space_group": "P-1", "property": "relaxed structure and formation energy", "method": {"name": "r²SCAN", "program": "dft", "known_error": "On oxides and halides in our tests, it missed measured formation enthalpies by 0.07 eV per atom and volumes by 1% on average. Its competing phases and elements may have used any of our builds. Put on one zero, their energies agreed within 0.13 meV per atom in nine of ten, but about one magnetic run in fifty ended in another state."}, "notes": ["A learned potential took the relaxation's first steps, and DFT finished it. No distortion of lower symmetry was looked for, except any that an order of spins or orbitals brings, so the crystal may be unstable against one.", "The hull is built from a list of measured and predicted phases of these elements, in the same method. Most of those were relaxed by a learned potential and then loosely by DFT, which in a few left the potential's cell as it was.", "In our tests the cohesive energies of 22 transition metals missed by 0.4 eV per atom on average, and a compound carries its elements' errors in proportion.", "A label such as Na1 counts that element's sites, in the structure's order.", "The formation energy is relative to bcc Na, bcc Li, hcp Ru and O₂ molecules.", "Our list of phases has no other structure of this formula, so none was compared.", "Its gap is called direct or indirect in the zone of the magnetic cell, which is twice as large as the crystal's primitive cell and folds its bands.", "The calculation leaves out spin–orbit coupling, which is strong on Ru, and can change or remove the moments, and with them the order and any gap.", "r²SCAN can choose the wrong magnetic order, or give one to a crystal that really has none."], "caution": "Some of these results are doubtful; see the notes after them.", "structure": {"cell": {"a": 5.607, "b": 6.003, "c": 7.286, "alpha": 76.65, "beta": 72.33, "gamma": 72.9}, "sites": [["Na", "2i", 0.017, 0.2462, 0.497], ["Na", "2i", 0.1768, 0.0537, 0.1083], ["Na", "2i", 0.1994, 0.5497, 0.1049], ["Li", "2i", 0.3918, 0.8601, 0.6628], ["Ru", "2i", 0.3999, 0.341, 0.7026], ["O", "2i", 0.1506, 0.1561, 0.7809], ["O", "2i", 0.151, 0.6186, 0.771], ["O", "2i", 0.3461, 0.9194, 0.395], ["O", "2i", 0.3467, 0.4454, 0.4239], ["O", "2i", 0.4837, 0.2687, 0.9364]], "relaxed_in": "r²SCAN", "before_relaxation": {"source": "a guess, made by putting other elements into another crystal's structure, and relaxing or resizing it with learned potentials", "space_group": "P-1", "cell": {"a": 5.577, "b": 5.959, "c": 7.413, "alpha": 76.39, "beta": 71.86, "gamma": 73.58}, "sites": [["Na", "2i", 0.0142, 0.2457, 0.4921], ["Na", "2i", 0.1819, 0.0547, 0.1105], ["Na", "2i", 0.1981, 0.5526, 0.0924], ["Li", "2i", 0.3873, 0.8623, 0.6566], ["Ru", "2i", 0.397, 0.3409, 0.7006], ["O", "2i", 0.1446, 0.1609, 0.7739], ["O", "2i", 0.1471, 0.6226, 0.777], ["O", "2i", 0.3469, 0.9297, 0.3904], ["O", "2i", 0.353, 0.4492, 0.4314], ["O", "2i", 0.489, 0.2714, 0.9283]]}}, "values": {"formation_energy_eV_per_atom": -1.588, "energy_above_hull_meV_per_atom": 0, "cohesive_energy_eV_per_atom": 4.12, "band_gap_eV": 0.27, "gap_is_direct": true, "least_direct_gap_eV": 0.27, "density_g_per_cm3": 3.87, "volume_Å3_per_atom": 11.03, "magnetic_order": "antiferromagnetic", "kind_of_order_is_decided_in_this_method": true, "net_moment_μB_per_formula_unit": 0.0, "dimensions_of_bonding": 3, "is_polar": false, "nearest_neighbours_Å": {"Ru–O": 1.83, "Li–O": 1.98, "Na–O": 2.25}, "neighbours": {"Na1 and Na2": "6 O at 2.29 to 2.43 Å [NaO₆ octahedron, angles 70 to 103°]", "Na3": "6 O at 2.25 to 2.58 Å [NaO₆ octahedron, uneven bonds, angles 70 to 101°]", "Li": "5 O at 1.98 to 2.14 Å [distorted LiO₅ square pyramid]", "Ru": "6 O at 1.83 to 2.07 Å [RuO₆ octahedron, uneven bonds, angles 78 to 95°]", "O1 and O2": "1 Ru at 1.89 to 1.91 Å, 1 Li at 2.08 to 2.13 Å and 4 Na at 2.30 to 2.46 Å", "O3": "1 Ru at 1.89 Å, 2 Li at 1.98 and 2.14 Å and 3 Na (1 at 2.35, 1 at 2.37 and 1 at 2.43 Å)", "O4": "2 Ru at 2.06 and 2.07 Å, 1 Li at 2.07 Å and 3 Na (1 at 2.34, 1 at 2.35 and 1 at 2.58 Å)", "O5": "1 Ru at 1.83 Å and 4 Na at 2.25 to 2.33 Å"}, "shortest_distances_of_other_pairs_Å": {"Li–Li": 2.74, "Na–Li": 2.94, "Li–Ru": 2.95, "Na–Na": 3.0, "Na–Ru": 3.15, "Ru–Ru": 3.2}, "lowest_mixture_of_other_formulas": [{"formula": "Na4RuO5", "space_group": "P-1", "share_of_atoms": 0.75, "formation_energy_eV_per_atom": -1.529, "structure_is_from": "OQMD"}, {"formula": "Li4RuO5", "space_group": "C2/c", "share_of_atoms": 0.25, "formation_energy_eV_per_atom": -1.766, "structure_is_from": "OQMD"}], "energy_above_that_mixture_meV_per_atom": 0}, "notes_on_the_results": {"notes": ["Through its 6 O, Na1 shares edges with 6 Na, 3 Li and 3 Ru, and corners with 2 Na (Na–O–Na 162 to 165°), 2 Li and 2 Ru. Through its 6 O, Na2 shares edges with 7 Na, 1 Li and 2 Ru, and corners with 3 Na (Na–O–Na 155 to 165°), 3 Li and 2 Ru. Through its 6 O, Na3 shares edges with 7 Na and 3 Ru, and corners with 3 Na (Na–O–Na 155 to 162°), 4 Li and 1 Ru. Through its 5 O, Li shares edges with 4 Na, 1 Li and 3 Ru, and corners with 9 Na. Through its 6 O, Ru shares edges with 8 Na, 3 Li and 1 Ru, and corners with 5 Na.", "The relaxed crystal is itself among the listed phases, one built by analogy with a form of Na₃LiWO₅.", "Without a U, the gap in r²SCAN of a compound with moments on an open d shell can be several times too narrow."]}, "run_times": {"relaxation_and_ground_state": ["The learned potential PET-MAD, first guess at the structure, which DFT may not use (20 atoms): 17 s on 4 vCPUs (AMD EPYC).", "r²SCAN single point, 23 runs: from 7 s (20 atoms, 120 k-points, light settings) to 4.8 min (40 atoms, 210 k-points, spin-polarised) on 16 vCPUs, summing to 14 min.", "r²SCAN relaxation, 2 runs (spin-polarised): 43 s (40 atoms, 48 k-points, 7 steps) and 3.3 min (20 atoms, 210 k-points, 15 steps) on 16 vCPUs.", "r²SCAN single point with band energies, 2 runs (40 atoms, 210 k-points, spin-polarised): 4.0 min (bands at 52 k-points) and 4.8 min (bands at 190 k-points) on 16 vCPUs (Intel Xeon).", "Together these used 7.0 vCPU-hours."]}}